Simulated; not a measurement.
{"formula": "LaNi5H7", "space_group": "P6_3mc", "property": "orbital make-up of the electronic states", "method": {"name": "r²SCAN, with Löwdin's projections of the states", "program": "our DFT code", "known_error": "In our tests on 61 crystals, our DFT code and VASP agreed within 0.05 eV on a centre and 1 point on a share nine times in ten, but another choice of orbitals often changes a share by 10 to 60% of itself, and typically moves a centre by 0.1 eV, or by 0.3 for an early metal's d and 0.7 for a metal's p."}, "notes": ["Our DFT code projects the states on free atoms' orbitals, made orthogonal by Löwdin's method, and our own script averages over energy, so counts and shares are approximate.", "A shell's centre is the mean energy of the middle 80% of its filled states, over all its element's atoms, and its marks are the means around their 10% and 90% points. Its count includes its share of the bonds, so a formally empty shell has one too.", "Energies are from the Fermi level, and states are counted down to −12 eV, or −17 for La 5d. A shell may have gaps between its marks, so its centre is a mean and needn't be a level. Weight in a distant band can pull a mark far out, and the centre too.", "Densities of states are of both spins, and are converged to about 5%, except beside narrow peaks and in dips. Those at the Fermi level are averaged over about 0.1 eV, so beside a steep edge they take in its tail.", "The rest of the states lies in shells that aren't named, such as most elements' outer s, or in no orbital, as between the atoms. Most metals' empty p shells aren't projected on, so their neighbours' counts and shares take in part of that weight.", "The d shell of La is wide enough to take in part of the neighbours' states, so its weight in the filled states and at the Fermi level can be too high.", "The f shell of La is empty in the free atom, so its count is mixed in from other states, and its weight in the filled states and at the Fermi level depends much on the projection."], "caution": "The crystal's structure or ground state is in some doubt; see the notes after the results.", "values": {"filled_shells": {"La 5d": {"electrons_per_atom": 2.2, "centre_eV": -3.81, "lower_mark_eV": -7.8, "upper_mark_eV": -0.7}, "La 4f": {"electrons_per_atom": 0.2, "centre_eV": -2.35, "lower_mark_eV": -6.4, "upper_mark_eV": -0.4}, "Ni 3d": {"electrons_per_atom": 8.9, "centre_eV": -1.98, "lower_mark_eV": -4.1, "upper_mark_eV": -0.8}, "H 1s": {"electrons_per_atom": 1.2, "centre_eV": -6.76, "lower_mark_eV": -8.9, "upper_mark_eV": -3.1}}, "states_at_the_fermi_level_per_eV_per_atom": 0.31, "mean_states_per_eV_per_atom_in_ranges_from_the_fermi_level": {"−1.5 to 0 eV": 0.93, "−0.3 to 0 eV": 0.3, "0 to 0.3 eV": 0.44, "0 to 1.5 eV": 0.21}, "shares_at_the_fermi_level_percent": {"Ni 3d": 75, "H 1s": 11, "La 5d": 8, "La 4f": 1, "the rest": 5}, "states_at_the_fermi_level_per_eV_per_atom_of_its_element": {"La 5d": 0.31, "La 4f": 0.059, "Ni 3d": 0.61, "H 1s": 0.062}}, "structure": {"cell": {"a": 5.32, "c": 8.65}, "sites": [["La", "2a", 0, 0, 0], ["Ni", "2b", "1/3", "2/3", 0.011], ["Ni", "2b", "1/3", "2/3", 0.534], ["Ni", "6c", 0.5003, 0.4997, 0.2653], ["H", "2b", "1/3", "2/3", 0.195], ["H", "6c", 0.1512, 0.8488, 0.7461], ["H", "6c", 0.4937, 0.5063, 0.4566]], "relaxed_in": "r²SCAN", "starting_structure": "a calculated one from the Materials Project"}, "ground_state": {"method": "r²SCAN", "program": "our DFT code", "energy_above_hull_meV_per_atom": 80, "magnetic_order": "antiferromagnetic", "kind_of_order_is_decided_in_this_method": false}, "notes_on_the_results": {"notes": ["Within 1.5 eV of the Fermi level the density of states, per eV and atom and averaged over about 0.1 eV, is highest (1.93) at −1.25 eV. It stays above half of that from −2.18 to −0.98 eV, which reaches beyond those 1.5 eV. Within 1.5 eV of the Fermi level it is lowest (0.047) at the upper end of that range.", "The remaining notes are on the crystal's structure and ground state.", "The magnetic order is undecided, since the lowest states are too close to rank with confidence. DFT often gives a metal weak moments that the real one lacks, so this one's may not be real."]}, "run_times": {"this_property": ["Our DFT code, r²SCAN single point with density of states (26 atoms, 256 k-points, 1,568-point k-mesh for the density of states, spin-polarised): 2.6 min on 16 vCPUs (AMD EPYC)."]}}